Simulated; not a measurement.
{"film": "amorphous In–Ga–Zn oxide (In:Ga:Zn = 1:1:2)", "defect": "one N in place of an O", "series": "N atoms in place of O in amorphous In–Ga–Zn oxide (In:Ga:Zn = 1:1:2), from site to site", "method": "Plane-wave PAW DFT in our DFT code, at the one k-point (¼, ¼, ¼) and at the film's own fixed lattice. r²SCAN found the structures, with the middle of a smooth cutoff at 330 eV in the searches and then at 540 eV. HSE06, DD-PBE0 and HISS are single points at those structures, at 510 eV. DD-PBE0 has 1/ε∞ = 0.28 of exact exchange, by the film's calculated ε∞, and HISS is a double range-separated hybrid. An even number of electrons was relaxed without spin, and then tested for a lower magnetic state in r²SCAN, but not in the hybrids. \"HSE06, relaxed\" is no single point, but has each structure converged again in HSE06. At each charge DFT relaxed starting structures about the site. Where a first round of those gave a form of the wanted sort, with an even number of electrons, a learned potential proposed more. The lowest form of that sort was taken, which needn't be the lowest in the cell. Where hops were searched, it then settled, step by step, into any lower minimum that it reaches with its charge kept, either over less than 0.2 eV or, if that minimum is no hop away, by a way no higher than its lowest hop. The film wasn't annealed about it. At −1 it's the ion N³⁻ at the chosen O's site, or within 2.5 Å of it. At 0 that N has one hole, and at +1 it's bonded to a neighbouring O, wherever the two then lie. A lone N with two holes, or one that is bonded to several O, wasn't searched. A single hole counts as trapped if two atoms have at least 0.45 of its spin in r²SCAN, by Hirshfeld's moments. r²SCAN tends to spread a hole, and to distort the film too little about it. It may find none where a hybrid would, and the hybrids' single points may bind one too weakly. That, or a missed form, would make the correlation energy U too low. A formation energy has the Fermi level at the same method's conduction edge, counts N from ½N₂ and O from ½O₂ at rest, and has Kumagai and Oba's correction for a charge's images. A level (q/q′) is the Fermi level at which those charges' lowest forms tie. Unless they say otherwise, levels are counted from the same method's conduction edge in the perfect cell, with its atoms at rest, so a positive one is in the band. The valence edge is that cell's highest filled level, and a level under it means that the holes would rather be in the band. Two charges' forms may lie at different places, and what is calculated from both then includes the energy of that move. The edges are from a 2×2×2 mesh through Γ. Electrons that spread over more than a quarter of the atoms are the band's, and give no value. Atoms' charges and spins, lengths and harmonic wavenumbers are r²SCAN's, the last with all but the defect's own atoms held. A free energy adds the ideal gases, those atoms' modes and an O₂'s spin states, less the chosen O's three modes for each O of the film that those atoms include or replace, and no other change in the film's vibrations or edges. To see whether the glass itself had relaxed, each of r²SCAN's forms was undone and relaxed, which can miss a gain. A form one hop away wasn't, and may include one. It's the end of a hop that was recorded, and others may end lower. In, Ga and Zn count as bonded to O, F or N within 2.65, 2.35 and 2.5 Å, and to Cl within 0.35 more. Two anions are bonded within 2.1 Å, or 2.3 with Cl. A metal's count of O leaves out an added O₂. Its bond to O is broken or made if it passes that length by 0.15 Å on both sides. Coordinates are in Å from the middle of the defect's anions, or from the O that has most of a lone hole, as are a form's distances to the chosen site and to other forms. The film's change leaves out any atom that is added or taken out, with its bonds.", "film's_making": "The film is modelled by 8 cubic, periodic and stoichiometric cells of 162 atoms, with no surface and no hydrogen of their own. A learned potential cooled each from a melt, at 30 K/ps from 1,900 to 700 K, at no pressure. Most compositions were cooled more slowly, but those like this one then tend to crystallise. r²SCAN relaxed the cells to zero pressure, though a cube keeps a shear stress of about 1 GPa, and aged them: it put a vacancy (neutral, and +2) or a proton at each O, or a hydride beside each metal atom, relaxed, undid that and relaxed again, and kept any form that was over 0.04 eV lower with no O–O or metal–metal bond. A wider search can still find lower ones. A sputtered or ALD film isn't made so, and its structure may differ.", "known_errors": "At 30 sites of ten such defects in three compositions, r²SCAN's search was repeated with up to twice the starts and other random shakes. Of their 55 forms, 51 kept their energy within 0.05 eV. The other four differed by 0.3 to 0.5 eV (20 to 35% of r²SCAN's mean gap), two each way, so a search can miss a lower form. In cells four times as large, relaxed again in r²SCAN at the lower cutoff and with no new search, 55 formation energies moved by 0.13 eV, and 39 levels by 0.12 (root mean squares; both about 9% of that gap). Those of charged added O, of two holes and of two trapped electrons moved by up to 0.5. At the same structures, 16 r²SCAN levels differed in VASP by 0.04 eV, and 47 formation energies by 0.08 (root mean squares; 3 and 6% of that gap). From each method's conduction edge, 27 two-electron levels of added O, and of N, F or Cl in an O's place, lay on average 0.60 eV higher in r²SCAN than in the RPA with G₀W₀'s edge, and 0.42 higher in HSE06 (20 and 14% of G₀W₀'s gap). DD-PBE0's and HISS's differed from the RPA's by 2 and 4% of it (root mean squares).", "lab_check": "No energy or level of this defect in an amorphous film was compared with a measurement, so those and their trends with composition are unchecked. In crystals, the enthalpies of making Zn₃N₂, GaN and InN from their metals' oxides and N₂, with O₂ given off, were compared with measured ones, at 298 K and with r²SCAN's harmonic modes. HSE06's were 8% too low (0.39 eV for each N; a root mean square), which misses our bar of 0.2 eV, DD-PBE0's 8%, r²SCAN's 6% and HISS's 3%. HSE06's changes between metals were off by 22% of the measured changes, within our bar of 50%. In crystalline ZnO, the (0/−1) level's depth under the conduction edge was compared with a measured optical threshold. HSE06's was 45% too shallow (0.95 eV), which misses our bar of 0.3 eV, r²SCAN's 72%, DD-PBE0's 30% and HISS's 27%, though a threshold can overstate a level's depth. There HSE06 puts most of the neutral form's hole on N, as is observed. The level's change between oxides is unchecked. HSE06's gap of amorphous InGaZnO₄ is 21% under measured ones, and DD-PBE0's and HISS's are 8 to 9% over.", "cell": {"atoms": "In18 Ga18 Zn36 O90", "side_Å": 12.79, "film's_density_g/cm³": 5.67}, "site": "cell 2, site 115 (InGaZn2), an O that was chosen at random, apart from its cell's others", "that_O_in_the_perfect_film": {"its_metals_(and_how_many_O_each_has)": "Ga at 1.92 Å (4 O), Zn at 1.94 Å (4 O), Zn at 2.03 Å (4 O), In at 2.20 Å (6 O)", "Bader_charge_e": -1.3, "electron's_potential_energy_over_the_mean_at_O_eV": -0.21, "atoms_within_3.5_Å_of_it_xyz": "O 0.00 0.00 0.00; Ga 0.14 -0.78 -1.75; Zn 1.33 0.94 1.05; Zn -1.06 1.48 -0.88; In -0.65 -1.29 1.66; O -1.54 -0.02 -2.13; O 0.63 0.18 2.76; O 1.58 -0.08 -2.57; O 0.17 -2.96 0.82; O -2.15 0.02 2.42; O 2.42 -2.06 -0.63; O 0.06 -2.56 -2.00; O 0.07 2.60 -1.99; O 1.97 2.75 0.61; O -2.83 1.96 -0.26; O -0.80 2.75 1.97; O 3.15 0.18 1.52"}, "cell's_gap_eV": {"r²SCAN": 1.35, "HSE06": 2.46, "DD-PBE0": 3.45, "HISS": 3.37, "HSE06, relaxed": 2.51}, "calculated_static_permittivity_in_the_correction": 11.5, "charges": [{"charge": "+1", "starting_structures": "33", "it_is": "N bonded to an O", "bonds": ["O–N at 1.536 Å"], "its_anions": [{"atom": "O", "its_metals_(and_how_many_O_each_has)": "Ga at 1.86 Å (4 O), Ga at 2.19 Å (6 O)", "Bader_charge_e": -0.91}, {"atom": "N", "its_metals_(and_how_many_O_each_has)": "Ga at 1.93 Å (3 O), Zn at 1.96 Å (3 O), In at 2.24 Å (5 O)", "Bader_charge_e": -0.9}], "from_the_chosen_site_Å": 1.76, "film's_change": {"furthest_move": "O by 0.80 Å", "move_over_0.5_Å": "1 O and 1 Zn", "bonds_broken": "1 Zn–O"}, "atoms_within_3.5_Å_xyz": "O 0.57 -0.51 -0.09; N -0.57 0.51 0.09; Ga -1.15 0.38 -1.74; Ga 1.85 -0.33 1.25; Zn 0.06 2.06 1.12; Ga -0.34 -2.45 -0.56; In -1.90 -0.23 1.72; O -1.27 -1.43 -1.95; O -1.44 -2.12 0.96; O 0.16 1.11 -2.76; O 1.95 1.38 1.89; O -0.66 1.36 2.85; O 1.22 -1.24 2.73; Zn 1.85 0.34 -2.72", "its_own_atoms'_wavenumbers_cm⁻¹": [758, 706, 558, 500, 292, 281], "highest_filled_Kohn–Sham_level,_where_it's_over_the_valence_edge_and_lies_at_the_defect,_from_the_conduction_edge_eV": {"HSE06": -2.26, "DD-PBE0": -3.23, "HISS": -3.13, "HSE06, relaxed": -2.21}, "formation_energy_eV": {"r²SCAN": 5.65, "HSE06": 5.89, "DD-PBE0": 6.37, "HISS": 6.65, "HSE06, relaxed": 5.9}, "of_which_the_images'_correction_in_r²SCAN_eV": 0.12, "to_add_for_a_free_energy_eV": {"against": "1 bar of N₂ and 0.2 bar of O₂"}}, {"charge": "0", "starting_structures": "7, of which 1 shared their charge with a band, or had no bond to hold it", "its_anions": [{"atom": "N", "its_metals_(and_how_many_O_each_has)": "Ga at 1.92 Å (3 O), Zn at 1.95 Å (3 O), Zn at 2.05 Å (3 O), In at 2.18 Å (5 O)", "Bader_charge_e": -1.26, "spin": 0.57}], "atoms_with_at_least_0.1_of_the_hole's_spin": [{"atom": "N", "its_metals_(and_how_many_O_each_has)": "Ga at 1.92 Å (3 O), Zn at 1.95 Å (3 O), Zn at 2.05 Å (3 O), In at 2.18 Å (5 O)", "Bader_charge_e": -1.26, "spin": 0.57, "is_the_defect's_own_atom": true}, {"atom": "O", "its_metals_(and_how_many_O_each_has)": "Ga at 1.92 Å (3 O), Zn at 2.00 Å (3 O), Zn at 2.10 Å (4 O), In at 2.14 Å (5 O)", "Bader_charge_e": -1.26, "spin": 0.1, "from_the_first_Å": 2.6, "is_the_defect's_own_atom": false}], "from_the_chosen_site_Å": 0.05, "film's_change": {"furthest_move": "O by 0.12 Å"}, "atoms_within_3.5_Å_xyz": "N 0.00 0.00 0.00; Ga 0.17 -0.77 -1.75; Zn 1.25 1.05 1.07; Zn -1.01 1.55 -0.89; In -0.69 -1.25 1.65; O -1.53 0.03 -2.10; O 0.61 0.25 2.79; O 0.12 -2.96 0.83; O 1.57 -0.07 -2.66; O 2.37 -1.98 -0.61; O 0.07 -2.55 -2.04; O -2.18 0.08 2.46; O 0.07 2.68 -2.00; O 3.08 0.25 1.51; O -2.79 2.01 -0.25", "formation_energy_eV": {"r²SCAN": 4.75, "HSE06": 4.95, "DD-PBE0": 4.99, "HISS": 5.13, "HSE06, relaxed": 4.93}}, {"charge": "−1", "starting_structures": "23", "it_is": "a nitride ion", "its_anions": [{"atom": "N", "its_metals_(and_how_many_O_each_has)": "Ga at 1.88 Å (3 O), Zn at 1.89 Å (3 O), Zn at 1.94 Å (3 O), In at 2.11 Å (5 O)", "Bader_charge_e": -1.56}], "from_the_chosen_site_Å": 0.02, "film's_change": {"furthest_move": "O by 0.17 Å"}, "atoms_within_3.5_Å_xyz": "N 0.00 0.00 0.00; Ga 0.13 -0.79 -1.71; Zn 1.33 0.90 1.00; Zn -1.05 1.42 -0.81; In -0.66 -1.25 1.57; O -1.57 -0.03 -2.20; O 0.64 0.22 2.81; O 1.53 -0.17 -2.71; O 0.11 -3.03 0.81; O 2.44 -2.10 -0.63; O 0.01 2.60 -2.01; O 0.06 -2.58 -2.03; O -2.18 0.04 2.46; O 1.99 2.78 0.64; O -2.85 1.98 -0.27", "its_own_atoms'_wavenumbers_cm⁻¹": [759, 576, 484], "highest_filled_Kohn–Sham_level,_where_it's_over_the_valence_edge_and_lies_at_the_defect,_from_the_conduction_edge_eV": {"r²SCAN": -0.59, "HSE06": -1.55, "DD-PBE0": -2.5, "HISS": -2.32, "HSE06, relaxed": -1.62}, "formation_energy_eV": {"r²SCAN": 4.11, "HSE06": 3.87, "DD-PBE0": 3.48, "HISS": 3.66, "HSE06, relaxed": 3.84}, "of_which_the_images'_correction_in_r²SCAN_eV": 0.13, "to_add_for_a_free_energy_eV": {"against": "1 bar of N₂ and 0.2 bar of O₂", "100 °C": -0.04}}], "between_the_charges'_forms_in_r²SCAN_Å": {"+1 and 0": 1.7, "+1 and −1": 1.7, "0 and −1": 0.1}, "levels_from_the_conduction_edge_eV": {"(+1/−1)": {"r²SCAN": -0.77, "HSE06": -1.01, "DD-PBE0": -1.44, "HISS": -1.49, "HSE06, relaxed": -1.03}, "(+1/0)": {"r²SCAN": -0.9, "HSE06": -0.94, "DD-PBE0": -1.38, "HISS": -1.52, "HSE06, relaxed": -0.98}, "(0/−1)": {"r²SCAN": -0.63, "HSE06": -1.08, "DD-PBE0": -1.5, "HISS": -1.47, "HSE06, relaxed": -1.09}}, "those_levels_over_the_valence_edge_eV": {"(+1/−1)": {"r²SCAN": 0.59, "HSE06": 1.46, "DD-PBE0": 2.01, "HISS": 1.88, "HSE06, relaxed": 1.47}, "(+1/0)": {"r²SCAN": 0.45, "HSE06": 1.53, "DD-PBE0": 2.07, "HISS": 1.86, "HSE06, relaxed": 1.53}, "(0/−1)": {"r²SCAN": 0.72, "HSE06": 1.39, "DD-PBE0": 1.95, "HISS": 1.9, "HSE06, relaxed": 1.42}}, "correlation_energy_U,_the_second_electron's_level_less_the_first's_eV": {"r²SCAN": 0.27, "HSE06": -0.14, "DD-PBE0": -0.12, "HISS": 0.05, "HSE06, relaxed": -0.11}, "stablest_of_these_charges_at_the_conduction_edge,_before_any_hop": {"r²SCAN": "−1", "HSE06": "−1", "DD-PBE0": "−1", "HISS": "−1", "HSE06, relaxed": "−1"}, "those_methods_agree_on_it": true, "formation_energy_of_this_site's_bare_vacancy,_before_any_settling_elsewhere,_by_charge_eV": {"+2": {"r²SCAN": 3.5, "HSE06": 3.83, "DD-PBE0": 4.75, "HISS": 4.99, "HSE06, relaxed": 3.88}, "0": {"r²SCAN": 3.93, "HSE06": 3.84, "DD-PBE0": 3.97, "HISS": 4.49, "HSE06, relaxed": 3.83}}, "energy_of_filling_it_from_½N₂,_with_electrons_at_the_conduction_edge_eV": {"from charge 0 to −1": {"r²SCAN": 0.19, "HSE06": 0.03, "DD-PBE0": -0.48, "HISS": -0.82, "HSE06, relaxed": 0.0}, "from charge +2 to −1": {"r²SCAN": 0.61, "HSE06": 0.04, "DD-PBE0": -1.26, "HISS": -1.32, "HSE06, relaxed": -0.04}}, "note_on_the_runs": "A run of rough relaxations has up to four, with the time of all and the steps of the longest.", "run_times": ["rough r²SCAN relaxations of a search, in our DFT code, 26 runs (162 atoms): 68 to 973 s each on 4 vCPUs (AMD EPYC, Intel Xeon).", "relaxations with a learned potential, and not DFT, 2 runs (162 atoms): 6 to 10 s each on one shared H100.", "r²SCAN relaxation and single point, in our DFT code, 4 runs (162 atoms): 198 to 382 s each on 8 vCPUs (AMD EPYC).", "single points in HSE06, DD-PBE0, HISS, with the search for lower states, in our DFT code, 3 runs (162 atoms): 41 to 110 s each on one H100.", "HSE06 relaxation and single point, in our DFT code, 3 runs (162 atoms): 26 to 52 s each on one H100.", "r²SCAN force constants by finite differences, in our DFT code, 3 runs (162 atoms): 299 to 406 s each on 8 vCPUs (AMD EPYC, Intel Xeon).", "the molecule N₂ in each method, with its modes, in our DFT code (2 atoms): 185 s on 8 vCPUs (Intel Xeon).", "the molecule O₂ in each method, in our DFT code (2 atoms): 54 s on one H200.", "rough r²SCAN relaxations of a search, in our DFT code (162 atoms): 45 s on 8 vCPUs (AMD EPYC).", "single points in HSE06, DD-PBE0, HISS, with the search for lower states, in our DFT code (162 atoms): 46 s on one H200.", "HSE06 relaxation and single point, in our DFT code (162 atoms): 19 s on one H200.", "single points in r²SCAN, HSE06, DD-PBE0, HISS, with the search for lower states, in our DFT code (162 atoms): 120 s on one H200.", "single points in HSE06, with the search for lower states, in our DFT code (162 atoms): 39 s on one H200."]}